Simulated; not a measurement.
{"formula": "Y12Ni6Sb", "space_group": "Im-3", "property": "relaxed structure and formation energy", "method": {"name": "r²SCAN", "program": "dft", "known_error": "On alloys and other crystals with few anions or none in our tests, it missed measured formation enthalpies by 0.05 eV per atom and volumes by 1.5% on average. Its competing phases and elements may have used any of our builds. Put on one zero, their energies agreed within 0.13 meV per atom in nine of ten, but about one magnetic run in fifty ended in another state."}, "notes": ["A learned potential took the relaxation's first steps, and DFT finished it. No distortion of lower symmetry was looked for, except any that an order of spins or orbitals brings, so the crystal may be unstable against one.", "The values with spin–orbit coupling rest on a further run, with no atom moved and the spins started along c. All the others leave it out.", "The hull is built from a list of measured and predicted phases of these elements, in the same method. Most of those were relaxed by a learned potential and then loosely by DFT, which in a few left the potential's cell as it was.", "In our tests the cohesive energies of 22 transition metals missed by 0.4 eV per atom on average, and a compound carries its elements' errors in proportion.", "The states at the Fermi level are averaged over about 0.1 eV.", "The formation energy is relative to hcp Y (ferromagnetic in r²SCAN, unlike the real metal; the moments lower that metal by about 40 meV per Y atom), ferromagnetic fcc Ni and rhombohedral Sb.", "Our list of phases has no other structure of this formula, so none was compared."], "caution": "Some of these results are doubtful; see the notes after them.", "structure": {"cell": {"a": 9.74}, "sites": [["Y", "24g", 0, 0.1891, 0.3064], ["Ni", "12e", 0.1214, 0, 0.5], ["Sb", "2a", 0, 0, 0]], "relaxed_in": "r²SCAN", "before_relaxation": {"source": "a calculated one from the Alexandria database", "space_group": "Im-3", "cell": {"a": 9.763}, "sites": [["Y", "24g", 0, 0.1882, 0.305], ["Ni", "12e", 0.1229, 0, 0.5], ["Sb", "2a", 0, 0, 0]]}}, "values": {"formation_energy_eV_per_atom": -0.406, "energy_above_hull_meV_per_atom": 0, "cohesive_energy_eV_per_atom": 4.61, "band_gap_eV": 0.0, "states_at_fermi_level_per_eV_per_atom": 0.9, "unenhanced_sommerfeld_coefficient_mJ_per_K2_per_mol_of_atoms": 2.11, "density_g_per_cm3": 5.54, "volume_Å3_per_atom": 24.32, "magnetic_order": "ferromagnetic", "kind_of_order_is_decided_in_this_method": false, "net_moment_μB_per_formula_unit": 1.14, "formation_energy_with_spin_orbit_eV_per_atom": -0.406, "band_gap_with_spin_orbit_eV": 0.0, "states_at_fermi_level_with_spin_orbit_per_eV_per_atom": 0.91, "dimensions_of_bonding": 3, "is_polar": false, "nearest_neighbours_Å": {"Ni–Ni": 2.37, "Y–Ni": 2.64, "Y–Sb": 3.51}, "neighbours": {"Y": "3 Ni (1 at 2.64 and 2 at 2.89 Å), 1 Sb at 3.51 Å and 10 Y at 3.57 to 3.77 Å [1 more Ni at 3.52 Å]", "Ni": "1 Ni at 2.37 Å and 6 Y (2 at 2.64 and 4 at 2.89 Å)", "Sb": "12 Y at 3.51 Å [icosahedron]"}, "lowest_mixture_of_other_formulas": [{"formula": "Y3Ni", "space_group": "Pnma", "share_of_atoms": 0.421, "formation_energy_eV_per_atom": -0.206, "structure_is_from": "the Materials Project"}, {"formula": "YNi", "space_group": "Pnma", "share_of_atoms": 0.368, "formation_energy_eV_per_atom": -0.374, "structure_is_from": "the Materials Project"}, {"formula": "Y5NiSb2", "space_group": "Pnma", "share_of_atoms": 0.21, "formation_energy_eV_per_atom": -0.849, "structure_is_by_analogy": true}], "energy_above_that_mixture_meV_per_atom": -3}, "notes_on_the_results": {"notes": ["The relaxed crystal is itself among the listed phases, one from Alexandria.", "The magnetic order is undecided, since a rougher run with opposed spins, which are slight within the atomic spheres, ended near or below parallel spins and wasn't followed up. DFT often gives a metal weak moments that the real one lacks, so this one's may not be real."]}, "run_times": {"relaxation_and_ground_state": ["The learned potential PET-OMat, first guess at the structure, which DFT may not use (19 atoms): 8 s on 4 vCPUs (AMD EPYC).", "r²SCAN single point, 2 runs (19 atoms): 10 s (5×5×5 k-mesh, light settings) and 30 s (3×3×3 k-mesh, spin-polarised) on 4 vCPUs (AMD EPYC).", "r²SCAN single point, 9 runs (spin-polarised): from 13 s to 79 s (both of those: 19 atoms, 5×5×5 k-mesh, light settings) on 16 vCPUs, summing to 4.1 min.", "r²SCAN relaxation (19 atoms, 5×5×5 k-mesh, spin-polarised, 6 steps): 32 s on 16 vCPUs (AMD EPYC).", "r²SCAN single point with band energies (19 atoms, 6×6×6 k-mesh, bands at 35 k-points, spin-polarised): 29 s on 16 vCPUs (AMD EPYC).", "r²SCAN single point with density of states (19 atoms, 4×4×4 k-mesh, 8×8×8 k-mesh for the density of states, spin-polarised): 21 s on 16 vCPUs (AMD EPYC).", "r²SCAN+SOC single point with density of states (19 atoms, 4×4×4 k-mesh, 8×8×8 k-mesh for the density of states): 2.3 min on 16 vCPUs (AMD EPYC).", "Together these used 2.1 vCPU-hours."]}}